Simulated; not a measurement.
{"material": "amorphous SiO₂/largely crystalline HfO₂ with an oxide layer of 75% Ac and 25% Eu", "family": "dipole layers between amorphous silica and largely crystalline hafnia", "design": {"dopant": "Eu", "codopant": "Ac", "share": 75}, "added_cations_1e14_per_cm2": {"Ac": 5.44, "Eu": 1.81}, "method": "Learned potentials made this structure. NEP89 quenched the two films, and PET-MAD relaxed them, and then, with every mass set to 25 u, melted the middle of the stack at 5000 K, held it at 3200 K for 4.5 ps, cooled it to 1400 K in 9 ps and then to 100 K, and relaxed it. r²SCAN in VASP at 420 eV (PAW, Γ point, dipole correction) then relaxed it for up to 12 steps, towards 0.12 eV/Å. Atoms tagged 0 stayed where the potentials put them, and those tagged 2 moved as one body. A threshold shift is the vacuum step of a blank, which is the same stack with a layer of HfO₂, less this stack's. The learned potential is poor for open 4f shells, so it melted Y in place of Eu, and only the DFT relaxation tells the two apart. There Eu is trivalent, with its 4f electrons held in the core, so their levels are left out of the gap. Our DFT code has no PAW file of Eu, Gd or Yb with 4f in the core, so VASP calculated these cells. The undoped ones are our DFT code's.", "check_against_measurements": "This method missed its check: for six elements, differences between mean shifts were 0.32 V off, where 0.25 was allowed and predicting no change gives 0.44. That supports a large change's direction, and not its size. The other quantities are unchecked. No measured shift was compared for Ac. No measured shift was compared for Eu.", "limits": "There is no silicon channel, gate metal or fixed charge, and the layer was put at the interface by hand. The potentials have no explicit long-range electrostatics. PET-MAD's energies favour large dipoles more than r²SCAN's do, so it probably exaggerates differences between layers. The slab's free faces can set its gap. The melt's height is fixed by an assumed volume for each oxide, which the added thickness mostly repeats.", "note": "This is one small glass. Its step scatters from glass to glass by 0.6 to 1.2 V, depending on the layer, so only the mean of many is a prediction. A state's shares are of its weight inside VASP's PAW spheres, and another division would give other shares.", "zero_of_the_shifts": "The blank only adds HfO₂ to HfO₂, which should shift nothing, yet its vacuum step lies 0.26 ± 0.05 V from that of the stack with no layer, for an unknown cause. So the zero of these shifts is unsure by about that much, and those from the blank were mostly more negative than the measured ones.", "threshold_shift_of_all_cells_V": {"mean": -0.591, "standard_error": 0.068, "cells": 127, "mean_from_the_stack_with_no_layer": -0.326}, "r2SCAN": {"vacuum_step_hafnia_less_silica_eV": -1.293, "slab_gap_eV": 4.075, "highest_filled_state_shares": {"O": 0.96, "Si": 0.0, "Hf": 0.0, "Ac": 0.02, "Eu": 0.02}, "lowest_empty_state_shares": {"O": 0.14, "Si": 0.0, "Hf": 0.86, "Ac": 0.0, "Eu": 0.0}, "threshold_shift_V": -0.652, "largest_force_left_eV_per_angstrom": 0.112, "dopants": {"Ac": {"effective_coordination_number": 5.54, "oxygen_bond_angstrom": 2.563, "share_of_its_oxygens_on_Si": 0.48, "share_of_its_oxygens_on_Hf": 0.48}, "Eu": {"effective_coordination_number": 5.46, "oxygen_bond_angstrom": 2.342, "share_of_its_oxygens_on_Si": 0.5, "share_of_its_oxygens_on_Hf": 0.42}}, "Si_O_Si_bridges": 41, "oxygens_on_one_Si": 14, "O_O_bonds": 0}, "structure_from_the_learned_potentials": {"cell_angstrom": [10.5, 10.5, 30.0], "elements": "O O O O O Si Si O Si Si Si Si O O O O O O Si O O O Si O Si Si O Si Si O O O O O O Si O O O O Si O O O O Si Si Si O O O Si Si Si O O O O O O O Si O O O Si O O Si Si O O Hf Hf O Hf Hf O Hf O O O O O Hf O O O O Hf O O Hf Hf Hf Hf Hf O Hf O O Hf Hf O O O O O O O O Hf O O Hf O Hf O O O O O Hf O O Hf O O O O O Hf O O O O Hf O Hf O O O Hf O Ac O O O O Eu Ac O O Ac O Ac O Ac O O O O Ac Eu", "tags": "11100010101011010011110001001100010111001110101101010011110111000111000021212112221112111112212111112221211122222222222121111112212221112112122211111111111111111111", "positions_angstrom": [[7.508, 0.473, 10.286], [1.457, 6.039, 11.309], [3.256, 6.85, 13.057], [3.056, 2.138, 5.482], [9.836, 2.84, 7.774], [6.588, 8.017, 8.731], [0.344, 5.615, 18.178], [6.633, 6.939, 7.527], [2.63, 8.229, 9.422], [5.746, 5.693, 7.039], [7.544, 3.789, 12.806], [9.728, 3.36, 6.22], [9.636, 9.595, 10.625], [8.013, 8.683, 15.028], [7.892, 8.933, 8.577], [1.086, 8.186, 9.883], [4.562, 0.267, 6.649], [6.863, 2.815, 7.715], [7.77, 6.487, 11.274], [2.645, 2.929, 11.027], [7.29, 2.274, 12.251], [6.776, 7.215, 10.174], [1.737, 2.535, 6.315], [1.404, 1.349, 7.392], [3.181, 6.99, 6.895], [0.215, 5.522, 10.313], [0.522, 5.616, 8.724], [4.098, 9.515, 7.516], [0.515, 8.977, 11.248], [7.683, 10.147, 12.803], [2.936, 9.624, 8.667], [5.341, 8.984, 8.405], [10.031, 4.957, 6.345], [1.7, 9.973, 11.751], [1.696, 6.51, 6.494], [1.047, 2.638, 11.016], [3.461, 7.898, 10.814], [0.165, 3.964, 10.716], [3.284, 7.019, 8.529], [5.412, 4.876, 8.4], [7.334, 8.732, 13.547], [0.624, 1.601, 9.865], [7.186, 5.025, 11.752], [1.871, 3.975, 7.084], [4.605, 3.605, 12.667], [6.883, 3.196, 6.12], [10.292, 2.953, 13.695], [4.121, 3.666, 11.152], [3.531, 8.483, 6.393], [3.919, 5.271, 10.858], [0.426, 2.668, 5.36], [3.044, 6.436, 11.514], [5.512, 3.273, 8.515], [0.095, 1.511, 8.347], [9.307, 6.258, 10.716], [0.178, 6.452, 19.574], [9.156, 3.959, 13.079], [0.536, 2.07, 12.472], [6.562, 4.777, 5.99], [5.32, 0.446, 11.942], [0.187, 8.208, 12.659], [8.628, 10.104, 9.447], [9.449, 0.382, 8.249], [4.343, 6.039, 6.315], [8.344, 2.953, 5.512], [6.905, 0.739, 11.805], [5.191, 3.013, 10.092], [7.736, 7.418, 12.626], [0.892, 5.282, 7.185], [4.426, 1.811, 6.273], [4.299, 2.592, 7.696], [5.72, 2.302, 5.425], [7.426, 1.806, 24.21], [0.56, 3.173, 20.361], [2.173, 0.662, 24.63], [3.96, 3.631, 20.528], [3.925, 1.813, 24.21], [9.222, 3.956, 20.89], [5.982, 0.507, 19.538], [2.17, 5.916, 24.638], [0.423, 3.066, 22.631], [9.173, 8.356, 24.579], [3.73, 8.015, 16.27], [7.293, 9.432, 18.799], [3.222, 1.168, 18.116], [5.678, 0.662, 24.633], [5.395, 7.266, 19.837], [5.234, 4.808, 16.705], [5.859, 1.193, 15.18], [7.344, 3.308, 20.449], [5.301, 1.206, 17.765], [0.42, 5.591, 22.823], [3.921, 7.066, 24.208], [9.243, 0.185, 18.966], [9.174, 9.724, 23.101], [6.073, 5.779, 18.426], [7.267, 8.147, 20.424], [7.137, 4.045, 18.589], [0.539, 8.258, 20.311], [5.791, 4.557, 21.009], [9.171, 5.914, 24.64], [0.422, 1.809, 24.211], [5.674, 9.727, 23.105], [2.089, 9.422, 21.04], [5.673, 5.918, 24.637], [4.136, 10.007, 19.078], [5.408, 2.137, 20.448], [0.098, 1.381, 19.7], [7.426, 0.341, 22.812], [5.672, 3.104, 24.585], [9.174, 3.101, 24.593], [2.172, 9.73, 23.101], [2.17, 8.357, 24.573], [0.422, 8.317, 22.62], [7.424, 7.063, 24.21], [0.422, 0.344, 22.815], [9.173, 4.473, 23.118], [7.432, 3.064, 22.632], [5.669, 8.358, 24.579], [9.164, 9.203, 20.789], [3.924, 8.318, 22.621], [2.138, 4.346, 21.052], [3.228, 4.62, 17.107], [2.393, 7.868, 19.168], [8.638, 0.684, 17.186], [2.05, 8.372, 17.19], [10.379, 8.966, 18.472], [7.428, 8.313, 22.623], [3.922, 5.59, 22.824], [5.696, 8.601, 13.819], [3.926, 0.344, 22.817], [5.673, 4.478, 23.115], [2.175, 3.104, 24.585], [5.734, 9.562, 21.005], [7.804, 1.4, 19.862], [6.525, 7.092, 16.874], [0.421, 7.065, 24.207], [0.7, 8.245, 15.681], [3.85, 8.536, 20.401], [9.172, 0.657, 24.631], [0.638, 4.073, 18.554], [7.425, 5.59, 22.824], [2.17, 4.477, 23.114], [3.925, 3.066, 22.628], [0.497, 10.215, 14.204], [2.146, 10.38, 17.1], [1.7, 6.073, 17.289], [7.84, 6.76, 19.179], [9.671, 5.893, 17.083], [8.641, 7.747, 17.185], [5.286, 6.0, 14.597], [4.122, 4.903, 18.941], [2.687, 2.28, 19.642], [5.627, 9.494, 16.26], [0.952, 3.86, 14.307], [3.882, 2.223, 14.413], [3.052, 2.676, 16.768], [7.472, 2.518, 16.254], [3.191, 5.102, 15.166], [2.933, 0.061, 14.146], [6.841, 4.063, 14.245], [9.637, 1.859, 14.674], [1.099, 6.219, 14.324], [3.841, 9.496, 12.523]]}, "structure_after_r2SCAN": {"cell_angstrom": [10.5, 10.5, 30.0], "elements": "O O O O O Si Si O Si Si Si Si O O O O O O Si O O O Si O Si Si O Si Si O O O O O O Si O O O O Si O O O O Si Si Si O O O Si Si Si O O O O O O O Si O O O Si O O Si Si O O Hf Hf O Hf Hf O Hf O O O O O Hf O O O O Hf O O Hf Hf Hf Hf Hf O Hf O O Hf Hf O O O O O O O O Hf O O Hf O Hf O O O O O Hf O O Hf O O O O O Hf O O O O Hf O Hf O O O Hf O Ac O O O O Eu Ac O O Ac O Ac O Ac O O O O Ac Eu", "tags": "11100010101011010011110001001100010111001110101101010011110111000111000021212112221112111112212111112221211122222222222121111112212221112112122211111111111111111111", "positions_angstrom": [[7.453, 0.495, 10.175], [1.41, 6.061, 11.307], [3.324, 6.76, 12.974], [3.056, 2.138, 5.482], [9.836, 2.84, 7.774], [6.588, 8.017, 8.731], [0.442, 5.541, 17.974], [6.633, 6.939, 7.527], [2.587, 8.232, 9.406], [5.746, 5.693, 7.039], [7.557, 3.754, 12.711], [9.728, 3.36, 6.22], [9.617, 9.623, 10.599], [8.143, 8.766, 14.82], [7.892, 8.933, 8.577], [1.034, 8.165, 9.82], [4.562, 0.267, 6.649], [6.863, 2.815, 7.715], [7.77, 6.457, 11.22], [2.717, 2.805, 11.131], [7.288, 2.288, 12.078], [6.756, 7.196, 10.151], [1.737, 2.535, 6.315], [1.404, 1.349, 7.392], [3.181, 6.99, 6.895], [0.22, 5.481, 10.305], [0.522, 5.616, 8.724], [4.098, 9.515, 7.516], [0.534, 9.041, 11.181], [7.651, 10.167, 12.639], [2.936, 9.624, 8.667], [5.341, 8.984, 8.405], [10.031, 4.957, 6.345], [1.762, 10.037, 11.492], [1.696, 6.51, 6.494], [1.107, 2.565, 11.014], [3.42, 7.855, 10.773], [0.294, 3.916, 10.651], [3.284, 7.019, 8.529], [5.412, 4.876, 8.4], [7.364, 8.755, 13.398], [0.667, 1.57, 9.84], [7.107, 5.054, 11.762], [1.871, 3.975, 7.084], [4.708, 3.732, 12.614], [6.883, 3.196, 6.12], [10.251, 2.99, 13.577], [4.143, 3.655, 11.13], [3.531, 8.483, 6.393], [3.802, 5.202, 10.712], [0.426, 2.668, 5.36], [3.013, 6.388, 11.446], [5.512, 3.273, 8.515], [0.095, 1.511, 8.347], [9.269, 6.152, 10.635], [0.343, 6.404, 19.364], [9.175, 3.966, 12.832], [0.516, 2.023, 12.44], [6.562, 4.777, 5.99], [5.261, 0.506, 11.852], [0.26, 8.316, 12.621], [8.612, 10.115, 9.427], [9.449, 0.382, 8.249], [4.343, 6.039, 6.315], [8.344, 2.953, 5.512], [6.845, 0.763, 11.688], [5.206, 2.989, 10.076], [7.816, 7.434, 12.523], [0.892, 5.282, 7.185], [4.426, 1.811, 6.273], [4.299, 2.592, 7.696], [5.72, 2.302, 5.425], [7.658, 1.73, 23.968], [0.784, 3.107, 20.15], [2.405, 0.586, 24.387], [4.191, 3.555, 20.311], [4.157, 1.736, 23.967], [9.436, 3.886, 20.679], [6.216, 0.454, 19.332], [2.402, 5.84, 24.395], [0.654, 2.989, 22.388], [9.405, 8.279, 24.336], [3.615, 7.826, 15.961], [7.556, 9.413, 18.635], [3.434, 1.116, 17.964], [5.91, 0.586, 24.39], [5.599, 7.229, 19.621], [5.354, 4.867, 16.537], [5.802, 1.073, 15.024], [7.562, 3.27, 20.174], [5.495, 1.18, 17.618], [0.652, 5.515, 22.58], [4.152, 6.99, 23.965], [9.494, 0.105, 18.736], [9.405, 9.647, 22.858], [6.255, 5.778, 18.2], [7.49, 8.095, 20.194], [7.304, 4.04, 18.364], [0.773, 8.166, 20.145], [6.018, 4.484, 20.799], [9.402, 5.838, 24.398], [0.654, 1.732, 23.968], [5.906, 9.651, 22.862], [2.326, 9.365, 20.826], [5.904, 5.842, 24.394], [4.396, 9.93, 18.861], [5.682, 2.07, 20.282], [0.305, 1.337, 19.483], [7.657, 0.264, 22.57], [5.904, 3.028, 24.342], [9.406, 3.024, 24.35], [2.404, 9.653, 22.858], [2.402, 8.281, 24.331], [0.654, 8.241, 22.378], [7.655, 6.987, 23.967], [0.654, 0.268, 22.572], [9.404, 4.397, 22.875], [7.664, 2.987, 22.389], [5.901, 8.282, 24.337], [9.392, 9.156, 20.604], [4.156, 8.242, 22.379], [2.368, 4.282, 20.832], [3.395, 4.594, 16.944], [2.616, 7.764, 19.002], [9.124, 0.323, 16.854], [2.08, 8.298, 17.076], [10.7, 8.935, 18.364], [7.66, 8.236, 22.38], [4.154, 5.514, 22.582], [5.749, 8.539, 13.679], [4.158, 0.268, 22.574], [5.905, 4.402, 22.872], [2.407, 3.027, 24.342], [5.958, 9.507, 20.793], [8.016, 1.447, 19.353], [6.64, 7.142, 16.696], [0.653, 6.989, 23.964], [0.567, 8.222, 15.728], [4.079, 8.477, 20.175], [9.404, 0.581, 24.388], [0.749, 3.999, 18.368], [7.657, 5.514, 22.581], [2.402, 4.4, 22.871], [4.157, 2.99, 22.385], [0.261, 10.228, 14.306], [2.424, 10.263, 16.995], [1.819, 5.996, 17.111], [8.017, 6.706, 18.982], [9.79, 5.856, 16.883], [8.835, 7.853, 16.892], [5.376, 5.896, 14.338], [4.32, 4.837, 18.778], [2.903, 2.175, 19.521], [5.497, 9.371, 16.081], [0.899, 3.871, 14.226], [3.825, 2.209, 14.256], [3.24, 2.637, 16.692], [7.519, 2.322, 16.142], [3.285, 4.882, 14.999], [2.776, 0.045, 14.09], [6.968, 3.931, 14.21], [9.506, 1.949, 14.55], [1.242, 6.201, 14.34], [3.761, 9.505, 12.472]]}, "run_times": ["melt and quench of 2 cells with the learned potential PET-MAD, 64 runs (164 atoms): 3,180 to 7,196 s each on 4 vCPUs (AMD EPYC).", "r²SCAN relaxation in VASP, 128 runs (164 atoms): 1,221 to 12,076 s each on 16 vCPUs (AMD EPYC, Intel Xeon).", "HSE06 single point in VASP, 4 runs (164 atoms): 1,514 to 2,201 s each on 16 vCPUs (AMD EPYC)."]}